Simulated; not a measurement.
{"formula": "Ti4NbIr5", "space_group": "P4/mmm", "property": "Bader charges", "method": {"name": "r²SCAN, with Bader's analysis of the density", "program": "our DFT code", "known_error": "In our tests on over 100 crystals, our DFT code's and VASP's mean charges of an element differed by 0.01 e in the median, and by about 0.3 e at most, in perchlorates, where our DFT code's match a calculation with all the electrons."}, "notes": ["Sites are numbered by element in the order of the structure's list, and are given only where an element's atoms differ by 0.05 e or more.", "A Bader charge is not an oxidation state: in a salt it's usually smaller, and in an alloy it also counts how the atoms share the space.", "Our own script averages the atoms' charges, and gives any maximum of the density on a bond between two like atoms of a non-metal or metalloid to those atoms.", "Electrons between the atoms, as in an electride, count as an atom's unless the density has a maximum there.", "The values leave out spin–orbit coupling."], "structure": {"cell": {"a": 2.921, "c": 17.664}, "sites": [["Ti", "2g", 0, 0, 0.2044], ["Ti", "2g", 0, 0, 0.4009], ["Nb", "1a", 0, 0, 0], ["Ir", "1d", 0.5, 0.5, 0.5], ["Ir", "2h", 0.5, 0.5, 0.1122], ["Ir", "2h", 0.5, 0.5, 0.3001]], "relaxed_in": "r²SCAN", "starting_structure": "a calculated one from the Alexandria database"}, "values": {"mean_charges_e": {"Ti": 1.55, "Nb": 1.2, "Ir": -1.48}, "charges_of_unlike_sites_e": {"Ir1": -1.53, "Ir2": -1.4, "Ir3": -1.53}, "mean_basin_volumes_Å3": {"Ti": 8.8, "Nb": 13.4, "Ir": 20.4}}, "ground_state": {"method": "r²SCAN", "program": "our DFT code", "energy_above_hull_meV_per_atom": 37, "magnetic_order": "none"}, "run_times": {"this_property": ["Our DFT code, r²SCAN single point with Bader charges (10 atoms, 576 k-points): 28 s on 4 vCPUs (AMD EPYC)."]}}